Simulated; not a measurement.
{"formula": "C14H15N5O4", "space_group": "P-1", "property": "effective masses", "method": {"name": "r²SCAN+rVV10 without spin–orbit coupling or phonons, as the bare bands' conductivity masses, averaged over each edge's carriers at 300 K", "program": "The DFT code and BoltzTraP2 26.3.1"}, "notes": ["A carrier's mass is the harmonic mean over directions.", "The distance to the next band is the least at one k-point, among the states within 0.1 eV of the edge.", "A density-of-states mass gives the effective density of states at 300 K, and can lie under the conductivity mass where a band isn't parabolic.", "Values are capped at 50 mₑ. A heavier mass is only rough, and the interpolation's noise can make it far too light.", "Coordinates of k are in the reciprocal axes of the conventional cell."], "caution": "The crystal's structure or ground state is in some doubt; see the notes after the results.", "values": {"electron_mass_mₑ": 18, "electron_masses_by_direction_mₑ": {"along a": 6.5, "along c": "over 50", "normal to the ac plane": "over 50"}, "electron_density_of_states_mass_mₑ": 7.3, "effective_density_of_conduction_states_at_300_K_per_cm3": 5e+20, "conduction_bottom_at": "zone-boundary point k = (0.5, 0.5, 0)", "distance_to_the_next_conduction_band_eV": 0.2, "hole_mass_mₑ": 3.4, "hole_masses_by_direction_mₑ": {"along a": 1.2, "at 12° from [01−1]": "over 50", "at 14° from [011]": "over 50"}, "hole_density_of_states_mass_mₑ": 5.0, "effective_density_of_valence_states_at_300_K_per_cm3": 2.8e+20, "valence_top_at": "zone-boundary point k = (0.5, 0, 0)", "distance_to_the_next_valence_band_eV": 0.02}, "structure": {"cell": {"a": 4.273, "b": 12.724, "c": 13.041, "alpha": 84.15, "beta": 88.78, "gamma": 84.43}, "sites": [["C", "2i", 0.0459, 0.1578, 0.0234], ["C", "2i", 0.094, 0.5842, 0.3065], ["C", "2i", 0.1346, 0.2862, 0.264], ["C", "2i", 0.2966, 0.2331, 0.4903], ["C", "2i", 0.2787, 0.9298, 0.683], ["C", "2i", 0.2887, 0.2984, 0.9282], ["C", "2i", 0.3108, 0.6239, 0.2288], ["C", "2i", 0.3303, 0.9036, 0.5839], ["C", "2i", 0.351, 0.405, 0.9192], ["C", "2i", 0.3636, 0.1979, 0.3033], ["C", "2i", 0.3765, 0.7302, 0.219], ["C", "2i", 0.388, 0.3461, 0.4883], ["C", "2i", 0.4274, 0.2306, 0.8583], ["C", "2i", 0.4507, 0.5572, 0.158], ["H", "2i", 0.0274, 0.5038, 0.3035], ["H", "2i", 0.0439, 0.8705, 0.0454], ["H", "2i", 0.0817, 0.7096, 0.6899], ["H", "2i", 0.0412, 0.2357, 0.4867], ["H", "2i", 0.1276, 0.8482, 0.9146], ["H", "2i", 0.0823, 0.2793, 0.1839], ["H", "2i", 0.2385, 0.3606, 0.2687], ["H", "2i", 0.2652, 0.1113, 0.0477], ["H", "2i", 0.2434, 0.4565, 0.9739], ["H", "2i", 0.2301, 0.935, 0.5106], ["H", "2i", 0.266, 0.7835, 0.2716], ["H", "2i", 0.296, 0.4795, 0.564], ["H", "2i", 0.3668, 0.1885, 0.5634], ["H", "2i", 0.3853, 0.1478, 0.8644], ["H", "2i", 0.4006, 0.4749, 0.1626], ["O", "2i", 0.0334, 0.0276, 0.8035], ["O", "2i", 0.1163, 0.9402, 0.3558], ["O", "2i", 0.0933, 0.2682, 0.0055], ["O", "2i", 0.4141, 0.6179, 0.5729], ["N", "2i", 0.0253, 0.358, 0.6244], ["N", "2i", 0.0534, 0.0105, 0.7131], ["N", "2i", 0.2365, 0.4036, 0.5579], ["N", "2i", 0.4397, 0.1782, 0.4065], ["N", "2i", 0.467, 0.8678, 0.7521]], "relaxed_in": "r²SCAN+rVV10", "starting_structure": "a measured one from the Crystallography Open Database"}, "ground_state": {"method": "r²SCAN+rVV10", "program": "dft", "energy_above_hull_meV_per_atom": 326, "magnetic_order": "none"}, "notes_on_the_results": {"notes": ["The conduction band comes within 0.02 eV of its bottom at the zone-boundary point k = (0.5, 0, 0) too.", "Electrons, whose edge lies at the zone-boundary point k = (0.5, 0.5, 0): 6.54 mₑ along a, 61 along c and 1000 normal to the ac plane, with a harmonic mean of 17.6. Their band comes within 0.02 eV of that edge at the zone-boundary point k = (0.5, 0, 0), where the gap counts as direct. Their density-of-states mass, with all bands and valleys, is 7.32 mₑ. At the edge's own wavevector, the next band lies 0.31 eV higher. Among the states within 0.1 eV of the edge, that vertical distance falls to about 0.20 eV.", "Holes, whose edge lies at the zone-boundary point k = (0.5, 0, 0): 1.16 mₑ along a, 81 at 12° from [01−1] and 550 at 14° from [011], with a harmonic mean of 3.42. Their density-of-states mass, with all bands and valleys, is 4.99 mₑ. At the edge's own wavevector, the next band lies 0.05 eV lower. Among the states within 0.1 eV of the edge, that vertical distance falls to about 0.02 eV.", "The remaining notes are on the crystal's structure and ground state.", "In our tests on crystals of molecules, so narrow a gap in r²SCAN+rVV10 was typically 25 to 40% narrower than HSE06's, which may itself be too narrow."], "on_the_method": {"known_error": "We have no test on crystals of molecules or on bands as narrow as its electrons' and holes', whose masses depend strongly on the functional, and whose real carriers often hop as small polarons."}}, "run_times": {"this_property": ["r²SCAN+rVV10 single point with band energies, 5 runs (76 atoms, 16 k-points): from 35 s (bands at 46 k-points) to 1.9 min (bands at 320 k-points) on 16 vCPUs, summing to 6.3 min.", "BoltzTraP2, band interpolation and Boltzmann transport (76 atoms, 4 bands, 358 irreducible k-points): 3 s on 4 vCPUs (AMD EPYC).", "Together these used 1.7 vCPU-hours."]}}